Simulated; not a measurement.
{"property": "capture of carriers at a defect's level", "host": "wurtzite GaN", "formula": "GaN", "space_group": "P6_3mc", "defect": "Li on a site of Ga next to S on a site of N", "symbol": "Li_Ga–S_N", "level": "(0/-1)", "series": ["Capture at the levels of Li_Ga–S_N in wurtzite GaN", "Capture at the (0/-1) level of Li_Ga in wurtzite GaN, alone and with a neighbouring defect", "Capture at the (0/-1) level of S_N in wurtzite GaN, alone and with a neighbouring defect"], "method": "Every value is calculated by DFT, and not measured, in our plane-wave PAW DFT code. Each is under its method's name: the screened hybrid HSE06; DD-r²SCAN, which is r²SCAN with a share of 1/ε∞ = 0.184 of unscreened exact exchange; the middle-range hybrid HISS; or plain r²SCAN, whose gap is too narrow. The cell has 156 sites, on r²SCAN's lattice, with one mean-value k-point and smooth cutoffs centred on 480 eV (HSE06 and HISS) and 510 eV (DD-r²SCAN and r²SCAN). Each charge's start came from a search of many sites, shapes and spins in r²SCAN and HSE06, on an earlier build. HSE06 relaxed those starts. To find two states that a downhill path joins, one charge's structure is then given the other charge and relaxed. Each method relaxed both states at those spins, and followed each along the line through the minima, with closed shells kept unpolarised. Lower electronic states were searched for at both minima's structures, and not at the other points. The points take a looser SCF tolerance than the default, which moved a test's energy by under 0.2 meV. Where the carrier leaves its orbital on the defect, the difference of the two curves is extended as a straight line. Levels have Kumagai and Oba's correction (Phys. Rev. B 89, 195205), and count from that method's own band edges. The ions beyond the cell are added, as a second vibration that a point charge displaces, to the relaxation energies, Huang–Rhys factors, light, barriers and cross-sections. Cross-sections follow Alkauskas, Yan and Van de Walle (Phys. Rev. B 90, 075202), on each method's anharmonic curves. All take HSE06's electron–phonon coupling with the bands within 26 meV of the edge, uncorrected for the cell's charge, and a point charge's Sommerfeld factor at HSE06's harmonic mean mass. That analysis is by our own code. There is no spin–orbit coupling, dispersion term, vibrational entropy or narrowing of the gap by vibrations.", "lab_check": {"result": "This kind missed most of the marks that were set before it was compared with measurements. Only its levels passed. The figures are HSE06's, mostly for Si, Ge and GaN, and no gate oxide or silicon nitride was checked.", "levels": "Passed in HSE06 and DD-r²SCAN, and missed in the other two. 55 of 57 were found, and missed by 0.13 eV on average (10% of the gap), and by up to 0.67. DD-r²SCAN's missed by 0.13, HISS's by 0.18 and r²SCAN's by 0.28. Differences within a host missed by 0.14 eV, which is 90% of their mean size, though those over 0.2 eV had the right sign in 93% of pairs. The only three in oxides (Ga₂O₃ and ZnO) were all about 0.4 eV too shallow (34 to 71% of their depth). HSE06's gaps of GaN and AlN are 8% too narrow, and the other hybrids' 5 to 16% too wide. Oxides' gaps may be further off.", "relaxation_energies": "Missed. 20 were too large by 0.17 eV on average (53% of the measured mean), as an offset and not a factor, and the other hybrids' were larger still. In GaN about 0.07 eV of that comes from how the measured ones are defined. Changes within a host were good to 28%, and those over 0.1 eV had the right sign in 96% of pairs. Ten phonon energies were 37% too low, largely as they leave out the ions beyond the cell.", "light": "Missed. All 16 energies were too low, by 0.45 eV on average (17%; DD-r²SCAN's missed by 12% and HISS's by 11%) and by up to 1.3 in ZnO, though changes over 0.2 eV within a host all had the right sign. Ten widths in GaN were within 11% on average, but their order was unreliable.", "cross_sections": "Missed badly. 30 of 44 got a value. The 16 that release under three times their relaxation energy were off by a median factor of 10, and by up to 10⁵. The other 14 were off by a median factor of about 6,000, and by up to 10¹⁰ or more, nearly all too low, as were all 7 at attractive centres.", "barriers": "Missed. The cross-sections' own had a value for only 11, which missed by 0.02 eV on average, or as much as their size. Of the 16 classical barriers on the curves, 8 were under 0.1 eV, and the rest were 0.12 to 2.3 eV. So a high barrier or a small cross-section here doesn't show that the real capture is slow."}, "known_error": "A random sample, of 69 levels of 25 defects, was repeated in HSE06 in a cell about twice as large, at one k-point. In gaps over 2 eV the levels moved by 0.3% of the gap on average, the relaxation energies by 1.5% of their mean and the barriers by 5% of theirs. In narrower gaps those were 1.3%, 7% and 27%, the last mostly in a few cases. Cross-sections typically moved under twofold, but at worst by over 10⁵ (in Ge). By the later, fuller set of those repeats, about one in nine distances between the minima, and one in seven Huang–Rhys factors, moved by 10% or more. Searching 26 crossings in all coordinates changed their barriers by about 20% of their mean, and lowered 5 by over 0.1 eV. In a small cell, VASP's HSE06 repeated 172 sums of the two relaxation energies to 0.3% of their mean in the wider gaps, and to 0.5% in the narrower. In one more it ended in another electronic state, and was 55% higher. A barrier that rests on an extended curve is rough. Searching 61 defects again, with three times the random moves, found a lower state at 7 of their 183 stable charges (4%).", "definitions": "Q is the mass-weighted distance along the straight line from the higher charge's minimum (x = 0) to the lower's (x = 1). A charge's relaxation energy is its energy at the other's structure above its own minimum. Its phonon energy is from the cell's curvature along Q about that minimum, and its Huang–Rhys factor counts the phonons in its relaxation. A barrier on the curves is the least classical energy at which the two states meet, with the carrier at its band's edge. Tunnelling or a crossing off the line can make a real activation energy far lower, and a repulsive centre's field adds to it. Marcus's is (released − λ)²/4λ, for the mean relaxation energy λ, where the two are within twofold. A capture is inverted if it releases more than the final charge's relaxation energy. Light's energies are vertical ones, between the level and that band's edge. They're given where they lie in the gap and both charges keep the carrier on the defect, and don't show that it glows. A width is at half height, for a Gaussian. It takes one vibration along the line for all those in the cell, and so is narrower than they would give wherever soft and stiff ones both take part. A cross-section is for direct capture by many phonons alone, into one final structure, and is the coefficient over √(3kT/m), with the density-of-states mass. It leaves out capture through excited or hydrogen-like states, other vibrations, Auger capture and light, so a real one can be far larger. The carrier is taken to be in its band, though many oxides trap holes by themselves. A host's atom between the sites, with an empty site beside it, has sometimes just swung aside by about 1 Å, with its bonds whole. A small v is a vacancy.", "notes_with_values_in_HSE06_unless_they_name_another_method": ["Some of these results are doubtful; see the notes after them."], "band_gap_eV": {"HSE06": 3.21, "DD-r²SCAN": 3.69, "HISS": 4.06, "r²SCAN": 2.36}, "level_above_valence_band_eV": {"HSE06": 0.79, "DD-r²SCAN": 1.09, "HISS": 1.22, "r²SCAN": 0.35}, "distance_between_the_minima_u½Å": {"HSE06": 1.79, "DD-r²SCAN": 1.83, "HISS": 1.91, "r²SCAN": 1.34}, "longest_move_of_an_atom_Å": {"HSE06": 0.15, "DD-r²SCAN": 0.16, "HISS": 0.18, "r²SCAN": 0.11}, "part_of_each_relaxation_energy_from_ions_beyond_the_cell_eV": 0.14, "states": [{"charge": 0, "net_spin_μB": 1, "structure_in_HSE06": "One Li lies 0.52 Å from a 4-fold site of Ga, with 3 N at 1.91 to 2.24 Å and 1 S at 2.25 Å. One S lies on a 4-fold site of N, with 3 Ga at 2.23 to 2.25 Å and 1 Li at 2.25 Å. Those two atoms are 2.25 Å apart.", "relaxation_is_a_rough_one_from_an_extended_curve_in": "HSE06 and r²SCAN", "relaxation_energy_eV": {"HSE06": 0.58, "DD-r²SCAN": 0.63, "HISS": 0.77, "r²SCAN": 0.29}, "phonon_energy_meV": {"HSE06": 35, "DD-r²SCAN": 36, "HISS": 37, "r²SCAN": 25}, "Huang_Rhys_factor": {"HSE06": 14.0, "DD-r²SCAN": 15.0, "HISS": 18.0, "r²SCAN": 7.4}}, {"charge": -1, "net_spin_μB": 0, "structure_in_HSE06": "One Li lies 0.46 Å from a 4-fold site of Ga, with 3 N at 1.97 to 1.98 Å and 1 S at 2.25 Å. One S lies on a 4-fold site of N, with 3 Ga at 2.23 Å and 1 Li at 2.25 Å. Those two atoms are 2.25 Å apart.", "relaxation_energy_eV": {"HSE06": 0.73, "DD-r²SCAN": 0.76, "HISS": 0.85, "r²SCAN": 0.48}, "phonon_energy_meV": {"HSE06": 41, "DD-r²SCAN": 41, "HISS": 43, "r²SCAN": 41}, "Huang_Rhys_factor": {"HSE06": 16.0, "DD-r²SCAN": 17.0, "HISS": 18.0, "r²SCAN": 9.8}}], "electron_capture": {"reaction": "Li_Ga–S_N(0) + e⁻ → Li_Ga–S_N(-1)", "centre": "neutral", "energy_released_eV": {"HSE06": 2.42, "DD-r²SCAN": 2.6, "HISS": 2.84, "r²SCAN": 2.01}, "Marcus's_barrier_eV": {"HSE06": 1.19, "DD-r²SCAN": 1.31, "HISS": 1.27, "r²SCAN": 1.72}, "emitted_light_eV": {"HSE06": 1.7, "DD-r²SCAN": 1.84, "HISS": 1.99, "r²SCAN": 1.53}, "its_width_at_0_K_eV": {"HSE06": 0.45, "DD-r²SCAN": 0.46, "HISS": 0.48, "r²SCAN": 0.42}, "absorbed_light_that_frees_the_carrier_eV": {"DD-r²SCAN": 3.23, "HISS": 3.61}, "doubts_on_the_cross_section": "In HSE06 the capture releases over three times its relaxation energy, where one vibration gives far too little, and other routes usually take over. The coupling along the line is very weak, as it is where symmetry forbids it, so other vibrations, or a band just past the edge, may carry the capture.", "direct_multiphonon_cross_section_at_300_K_cm²": {"HSE06": "under 1e-24", "DD-r²SCAN": "under 1e-24", "HISS": "under 1e-24", "r²SCAN": "under 1e-24"}, "in_HSE06": {"coupling_eV_per_u½Å": 0.0009, "coupling_taken_at": "Li_Ga–S_N(0)", "Sommerfeld_factor_at_300_K": 1.0}}, "hole_capture": {"reaction": "Li_Ga–S_N(-1) + h⁺ → Li_Ga–S_N(0)", "centre": "attractive", "energy_released_eV": {"HSE06": 0.79, "DD-r²SCAN": 1.09, "HISS": 1.22, "r²SCAN": 0.35}, "barrier_rests_on_an_extended_curve_in": "HSE06, DD-r²SCAN, HISS and r²SCAN", "barrier_on_the_curves_eV": {"HSE06": 0.02, "DD-r²SCAN": 0.09, "HISS": 0.08, "r²SCAN": 0.0}, "Marcus's_barrier_eV": {"HSE06": 0.01, "DD-r²SCAN": 0.05, "HISS": 0.05, "r²SCAN": 0.0}, "emitted_light_eV": {"DD-r²SCAN": 0.46, "HISS": 0.45}, "absorbed_light_that_frees_the_carrier_eV": {"HSE06": 1.52, "DD-r²SCAN": 1.85, "HISS": 2.07, "r²SCAN": 0.83}, "doubts_on_the_cross_section": "A value over 3.2e-14 cm² passes what s-wave scattering allows at 300 K, so it only shows that the capture is very fast.", "direct_multiphonon_cross_section_at_300_K_cm²": {"HSE06": 5e-13, "DD-r²SCAN": 1.3e-13, "HISS": 1.4e-13, "r²SCAN": 5.5e-13}, "its_range_among_the_hybrids_in_decades": 0.6, "in_HSE06": {"coupling_eV_per_u½Å": 0.077, "coupling_taken_at": "Li_Ga–S_N(0)", "Sommerfeld_factor_at_300_K": 12.0, "coefficient_at_300_K_cm³_per_s": 5e-06, "cross_section_cm²": {"150 K": 9.2e-13, "450 K": 3.5e-13}, "its_activation_energy_near_300_K_eV": -0.02}}, "agreement_between_methods": {"the_level_lies": {"in the gap's lower half": "HSE06, DD-r²SCAN, HISS and r²SCAN"}, "the_lower_barrier_on_the_curves_is": {"the hole's": "HSE06, DD-r²SCAN, HISS and r²SCAN"}, "the_electron's_capture_is": {"inverted": "HSE06, DD-r²SCAN, HISS and r²SCAN"}, "the_hole's_capture_is": {"inverted": "HSE06, DD-r²SCAN, HISS and r²SCAN"}, "range_of_λ_among_the_hybrids_as_percent_of_its_mean": 22}, "atoms_in_HSE06": {"orbital_that_takes_the_carrier": "By Löwdin's projections at x = 0.5 and one k-point, which can make like atoms differ, it has 64% on N3 (mostly p), and 6% on the half of the atoms that is furthest from the defect.", "bonds_and_near_distances_that_change_most_Å_from_0_to_-1": ["N3–Li1 2.238 → 1.974", "Ga4–N3 1.970 → 1.885", "N1–Li1 1.910 → 1.975", "N2–Li1 1.910 → 1.975", "N3–Ga6 1.940 → 1.876", "Ga5–N3 1.940 → 1.876"], "columns": "atom | place at x = 0, in Å from the defect's middle | move to x = 1, in Å | moments at x = 0 and 1, in μB | Bader charges likewise", "nearest_atoms": ["Li1 | 0.08 0.05 -1.12 | -0.13 -0.07 0.04 | 0.02 0.00 | 0.86 0.86", "S1 | -0.08 -0.05 1.12 | 0.03 0.02 0.05 | 0.03 0.00 | -1.07 -1.07", "N1 | -0.05 1.94 -1.33 | 0.01 -0.01 0.01 | 0.01 0.00 | -1.75 -1.73", "N2 | 1.66 -1.01 -1.33 | 0.00 0.01 0.01 | 0.01 0.00 | -1.75 -1.73", "Ga2 | 1.72 -1.05 2.02 | 0.01 0.00 0.01 | 0.00 0.00 | 1.62 1.61", "Ga3 | -0.05 2.02 2.02 | 0.01 0.01 0.01 | 0.00 0.00 | 1.62 1.61", "Ga4 | -1.63 -0.94 -3.29 | -0.03 -0.01 0.09 | 0.03 0.00 | 1.68 1.68", "Ga5 | -1.63 -2.84 -0.59 | -0.01 0.09 -0.05 | 0.02 0.00 | 1.70 1.69", "Ga6 | -3.28 0.01 -0.59 | 0.07 -0.06 -0.05 | 0.02 0.00 | 1.70 1.69", "N4 | -4.84 -0.95 -1.26 | -0.01 0.00 0.00 | 0.04 0.00 | -1.67 -1.69"]}, "curves_in_HSE06": {"columns": "x | Q in u½Å | the cell's energy in eV above its own minimum, of Li_Ga–S_N(0) | of Li_Ga–S_N(-1). Brackets mark a point that the curve leaves out, as one charge's electrons are changing their state there or before it, and a dash one that wasn't obtained.", "points": ["-2.43 | -4.36 | 2.585 | 5.616", "-1.76 | -3.16 | 1.390 | 3.832", "-1.14 | -2.04 | 0.595 | 2.422", "-0.55 | -0.99 | 0.141 | 1.338", "0.00 | 0.00 | 0.000 | 0.582", "0.25 | 0.45 | 0.029 | 0.335", "0.50 | 0.90 | 0.114 | 0.152", "0.75 | 1.34 | 0.247 | 0.039", "1.00 | 1.79 | (0.401) | 0.000", "1.48 | 2.65 | (0.592) | 0.154", "1.93 | 3.46 | – | 0.624", "2.36 | 4.24 | – | 1.430", "2.79 | 4.99 | – | 2.641"]}, "host_crystal": {"primitive_cell_Å": ["3.1839 0.0000 0.0000", "-1.5920 2.7574 0.0000", "0.0000 0.0000 5.1846"], "supercell_matrix": [[3, -1, 1], [-2, -3, 2], [1, -2, -2]], "nearest_image_Å": 12.6, "means_over_directions_in_r²SCAN": {"optical_permittivity": 5.43, "static_permittivity": 9.95, "mean_longitudinal_optical_phonon_meV": 91}, "masses_of_one_band_and_valley_in_HSE06": {"electron": {"density_of_states": 0.2, "harmonic_mean": 0.2}, "hole": {"density_of_states": 1.4, "harmonic_mean": 0.51}}}, "notes_on_the_results": {"notes_with_values_in_HSE06_unless_they_name_another_method": ["In DD-r²SCAN the carrier changes its orbital on the defect between the minima. The curves keep to one orbital, so barriers beyond that change are less sure."]}, "run_times": ["HSE06 relaxation and search for lower electronic states in our DFT code, 3 runs (156 atoms): 21 to 30 s each on one H100.", "HSE06 in our DFT code: both charges' relaxations, the points of both curves, and the searches for lower electronic states (156 atoms): 183 s on one H100.", "HSE06 relaxation of the perfect supercell, and band edges in the primitive cell, in our DFT code (156 atoms): 19 s on one H200.", "HSE06 electron–phonon couplings with the band edges in our DFT code (156 atoms): 126 s on one H100.", "DD-r²SCAN in our DFT code: both charges' relaxations, the points of both curves, and the searches for lower electronic states (156 atoms): 258 s on one H100.", "DD-r²SCAN relaxation of the perfect supercell, and band edges in the primitive cell, in our DFT code (156 atoms): 17 s on one H200.", "HISS in our DFT code: both charges' relaxations, the points of both curves, and the searches for lower electronic states (156 atoms): 222 s on one H100.", "HISS relaxation of the perfect supercell, and band edges in the primitive cell, in our DFT code (156 atoms): 28 s on one H200.", "r²SCAN in our DFT code: both charges' relaxations, the points of both curves, and the searches for lower electronic states (156 atoms): 759 s on 32 vCPUs (AMD EPYC 9755).", "r²SCAN relaxation of the perfect supercell, and band edges in the primitive cell, in our DFT code (156 atoms): 12 s on one H200."]}